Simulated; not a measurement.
{"series": "The resistance of the (40-41)[1-210] symmetric tilt boundary in hcp conductors", "what_changes": "the conductor, and with it any crystal structure and the boundary's lowest form, such as which element lies on its plane", "about": "These values are gathered from the members' own records, and the series may have further members that aren't given here. A pair of members is compared in the methods that have both. The methods disagree on it if two put it in opposite orders, each by more than any stated margin, and it's otherwise too close to tell if one is within that margin. Signs are counted likewise. A percentage is null where the mean size is within the margin. Agreement between methods doesn't show that they're right.", "quantities": [{"quantity": "the specific resistance at 300 K, in fΩ m²", "methods_and_checks": [{"for": ["Co (hcp)"], "about": "The resistance leaves out the perfect crystals' ballistic one. In a magnet each spin's resistance is found alone, and the two are combined in parallel. This method missed its lab check. As a share of what measured polycrystals show for each boundary crossed, which is itself uncertain by up to twofold, the median resistance of clean coincidence boundaries was about 90% in Al, 20% in Cu and 20% in Ni. Against less certain measurements it was about 50% in Au and 80% in Mo. Aluminium's coherent twin resisted 9 times as much as in its one measurement, in each of two programs. Earlier studies by this method missed too, as real boundaries in bulk metals resisted more than the calculated ones."}, {"for": ["Ru (hcp)"], "about": "Landauer transmission from plane-wave DFT, in r²SCAN, PBEsol and LAK (the meta-GGA of Lebeda, Aschebrock and Kümmel), across one flat, ordered boundary that r²SCAN relaxed from potentials' proposals. The resistance leaves out the perfect crystals' ballistic one. This method missed its lab check. As a share of what measured polycrystals show for each boundary crossed, which is itself uncertain by up to twofold, the median resistance of clean coincidence boundaries was about 90% in Al, 20% in Cu and 20% in Ni. Against less certain measurements it was about 50% in Au and 80% in Mo. Aluminium's coherent twin resisted 9 times as much as in its one measurement, in each of two programs. Earlier studies by this method missed too, as real boundaries in bulk metals resisted more than the calculated ones."}], "members": [{"member": "Co (hcp)"}, {"member": "Ru (hcp)", "note": "In the transmission's longer slab r²SCAN leaves a force of 0.13 eV/Å on a relaxed atom.", "r²SCAN": 0.611, "PBEsol": 0.616, "LAK": 0.613}]}]}